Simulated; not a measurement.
{"material": "amorphous Sn₆₀Zn₃₃Al₇ oxide", "nominal_atomic_percent": {"Al": 2.66, "O": 62.05, "Sn": 22.77, "Zn": 12.52}, "how_its_cells_were_made": "The learned potential PET-MAD-S 1.6 cooled 6 melts of about 100 atoms (starting temperature 3000 to 3600 K) at 66 to 240 K/ps, with its pressure corrected to DFT's, to 45% of their starting temperature, and then to 300 K in a few ps. VASP, in r²SCAN+rVV10 without spin, then relaxed each glass's atoms and volume at 0 K. Springs kept the hot anions from pairing. So fast a quench leaves more disorder than a real glass has, and the composition may really crystallise or unmix.", "cell": "Number 6 of 6. One cell's values scatter about the glass's.", "atoms_in_the_cell": {"Al": 2, "O": 62, "Sn": 23, "Zn": 13}, "structure": {"method": "A learned potential's quench, last relaxed in r²SCAN+rVV10 by our DFT code.", "cubic_cell_side_angstrom": 10.838, "positions_angstrom": {"Al": [[9.78, 5.7, 4.78], [1.38, 7.55, 9.47]], "O": [[3.31, 0.98, 4.38], [2.24, 8.74, 10.61], [7.98, 2.65, 7.55], [8.65, 6.06, 0.48], [2.3, 3.4, 6.38], [0.74, 10.78, 3.0], [5.98, 3.18, 4.53], [8.57, 9.89, 7.52], [2.73, 0.6, 1.48], [3.78, 4.61, 4.61], [3.89, 9.0, 2.25], [0.14, 5.05, 0.79], [6.66, 8.47, 1.61], [8.66, 6.94, 7.3], [6.21, 5.2, 9.94], [6.17, 4.52, 7.05], [9.87, 5.6, 3.02], [5.17, 3.3, 1.72], [1.12, 7.69, 2.22], [7.86, 2.38, 10.55], [9.52, 9.99, 4.8], [0.08, 2.81, 3.05], [5.6, 6.36, 4.64], [3.61, 6.21, 2.62], [2.01, 6.71, 5.76], [3.15, 1.07, 9.64], [7.62, 7.75, 9.72], [5.46, 2.38, 9.44], [0.56, 1.24, 5.93], [8.12, 5.25, 5.19], [5.36, 0.86, 1.08], [4.66, 7.16, 10.76], [7.36, 8.23, 5.2], [6.03, 10.7, 7.45], [0.23, 9.15, 7.01], [5.34, 9.74, 9.85], [9.39, 8.49, 2.25], [2.16, 6.25, 10.51], [8.16, 10.38, 10.34], [0.87, 3.9, 8.67], [2.91, 10.52, 7.09], [10.25, 1.4, 8.57], [4.46, 1.99, 6.61], [0.43, 6.5, 8.27], [2.12, 2.93, 1.02], [3.5, 3.97, 10.09], [6.25, 10.72, 4.54], [1.8, 9.07, 4.47], [5.9, 8.04, 7.57], [7.84, 3.5, 2.41], [10.22, 7.4, 4.87], [10.29, 2.56, 0.53], [4.05, 8.55, 5.41], [6.53, 5.94, 2.24], [2.64, 7.98, 8.24], [10.72, 4.58, 5.83], [10.55, 7.7, 10.29], [3.48, 5.38, 7.67], [8.82, 4.63, 8.96], [0.22, 0.13, 0.27], [8.75, 2.12, 4.94], [8.13, 0.6, 2.19]], "Sn": [[9.23, 8.52, 6.23], [9.26, 6.55, 9.18], [2.13, 8.76, 6.49], [7.57, 3.45, 5.77], [2.48, 1.4, 6.23], [5.35, 4.67, 3.2], [3.61, 6.71, 4.57], [10.29, 6.91, 1.35], [6.68, 6.72, 0.4], [4.0, 2.25, 0.22], [1.42, 5.16, 7.1], [2.96, 7.47, 1.18], [1.58, 4.29, 10.48], [6.91, 2.04, 1.47], [7.08, 9.5, 8.82], [5.83, 9.36, 5.97], [9.67, 3.94, 1.9], [10.8, 8.99, 3.59], [2.75, 10.36, 3.17], [9.45, 1.04, 10.3], [4.29, 3.99, 6.49], [7.01, 3.59, 9.07], [0.85, 1.5, 1.68]], "Zn": [[10.63, 2.68, 4.95], [6.84, 6.46, 6.45], [4.7, 0.79, 8.49], [5.2, 1.41, 4.79], [8.18, 9.68, 1.33], [2.09, 10.6, 10.46], [10.3, 0.16, 7.13], [4.32, 8.35, 9.02], [6.81, 7.53, 3.41], [4.32, 5.55, 9.48], [5.27, 9.77, 0.97], [8.19, 0.43, 4.16], [9.93, 3.25, 8.17]]}}, "density": {"method": "The volume that VASP's r²SCAN+rVV10 gave after the learned potential's quench.", "known_error": "It was 4% from the measured density (root mean square) in 45 oxide glasses and dense films.", "g_per_cm3": 6.03}, "thermal_conductivity": {"method": "Calculated by the harmonic theory of Allen and Feldman, in r²SCAN+rVV10 without spin, by our plane-wave PAW DFT code. That relaxed the cell's atoms again at its volume, to 0.003 eV/Å, and found its force constants by perturbation theory, at 500 eV and Γ. They were interpolated to 4×4×4 wavevectors, with the long-ranged forces of the Born charges. A mode's diffusivity sums its couplings to the others by the heat flux, and we gave that sum's delta function a Gaussian's standard deviation of 1.1 meV, which is four spacings of the lower half of the modes. The modes have Bose–Einstein statistics, and the structure is frozen at every temperature. Anharmonicity, the long free paths of sound waves, any electrons' heat and a film's interfaces are left out.", "known_error": "It usually reads low, and it failed its check on films. For about 55 bulk oxide glasses at room temperature, it gave a median 0.8 of the measured value, and 0.65 to 1.1 for eight in ten. About a quarter of those were measured as diffusivities, which we multiplied by our own heat capacities. For 19 oxide and nitride films the median was 0.8 too, but that range was 0.5 to 1.6, and it predicted the changes between one laboratory's films no better than assuming none. In–Zn and In–Ga–Zn oxides read 0.45 to 0.75, and no oxide of Hf or Zr could be checked. Other temperatures are nearly unchecked, and the cold values can be much lower still, as Si₃N₄'s was at 100 K.", "at_300_k_w_per_m_k": 0.764, "along_x_y_and_z_at_300_k_w_per_m_k": [0.809, 0.748, 0.736], "by_temperature_w_per_m_k": {"100 K": 0.424, "150 K": 0.559, "200 K": 0.652, "250 K": 0.718, "300 K": 0.764, "400 K": 0.822, "500 K": 0.853, "600 K": 0.872}}, "dielectric_response": {"method": "Perturbation theory in r²SCAN+rVV10 by our DFT code, on a shifted 2×2×2 mesh, with the ions' part from the harmonic modes at Γ. One soft mode can dominate that part in a cell.", "known_error": "These weren't themselves checked against measurements. In 356 oxide cells both constants were a median 2% above those of a method in VASP, whose static constant erred by about 25% against measured oxides. That one was 1.6 to 1.8 times too high for five of nine films with much La or Zr, and only 0.4 to 0.6 of the four highest measured constants, those of Nb₂O₅, SrTa₂O₆, LaLuO₃ and a bismuth borate.", "electronic_dielectric_constant": 4.1, "static_dielectric_constant": 12.7, "mean_born_charges_e": {"Al": 2.93, "O": -2.03, "Sn": 3.97, "Zn": 2.21}}, "notes_on_the_results": {"remarks": ["1 of the 6 melts showed Bragg peaks at first, and ended amorphous only when cooled again, faster."]}, "run_times": ["r²SCAN+rVV10 relaxation, perturbation theory with a field and Allen–Feldman sums in our DFT code (100 atoms): 595 s on 16 vCPUs (AMD EPYC)."]}